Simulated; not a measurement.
{"formula": "LaGaSe3", "space_group": "C2/m", "property": "refractive index and optical absorption", "method": {"name": "r²SCAN+rVV10 by independent particles, moved to HSE06's gap, without excitons, local fields, phonons or spin–orbit coupling", "program": "dft", "known_error": "In our tests on 54 crystals with direct gaps over 1.2 eV, it missed the refractive index measured below the gap by 3% on average, while Abbe numbers were about a quarter too high, and absorption near the edge was often only half the measured."}, "notes": ["r²SCAN+rVV10 misplaces the f levels of La, so the transitions from or to them are unreliable.", "The onsets share the error of HSE06's gap. In our tests on 150 semiconductors to which it gave 1 to 4 eV, HSE06 missed the measured gap by 0.3 eV on average, and was up to about 1 eV too narrow in ionic ones.", "The remaining notes are on the crystal's structure and ground state.", "The gap in r²SCAN+rVV10 is typically 20 to 30% too narrow, by our tests."], "caution": "Some of these results are doubtful; see the notes after them.", "values": {"refractive_index_at_long_wavelengths": 2.73, "electronic_permittivity": 7.47, "refractive_index_at_589_nm": 3.02, "refractive_index_at_589_nm_by_polarisation": {"at 26° from c": 2.91, "along b": 3.04, "at 26° from a": 3.1}, "birefringence_at_long_wavelengths": 0.142, "birefringence_at_589_nm": 0.192, "abbe_number": null, "onset_of_direct_absorption_at_1_per_μm_eV": 2.44, "onset_above_band_gap_eV": 0.51, "onset_of_direct_absorption_at_10_per_μm_eV": 3.01, "direct_absorption_at_589_nm_per_μm": 0.21, "efficiency_of_an_ideal_solar_cell_0.5_μm_thick_by_direct_absorption_percent": 13.3}, "structure": {"cell": {"a": 12.742, "b": 9.222, "c": 4.478, "beta": 90.58}, "sites": [["La", "4i", 0.2296, 0, 0.7603], ["Ga", "4g", 0, 0.3148, 0], ["Se", "4i", 0.3977, 0, 0.2577], ["Se", "8j", 0.1397, 0.1982, 0.2567]], "relaxed_in": "r²SCAN+rVV10", "starting_structure": "a calculated one from the Alexandria database"}, "ground_state": {"method": "r²SCAN+rVV10", "program": "dft", "energy_above_hull_meV_per_atom": 66, "magnetic_order": "none"}, "notes_on_the_results": {"notes": ["Every transition is moved up by 0.40 eV, which makes the least direct gap 1.98 eV, as in HSE06. The band gap in HSE06 is 1.93 eV, and without phonons nothing is absorbed between the two.", "The transition across r²SCAN+rVV10's least direct gap, at Γ, is forbidden or nearly so: its Kane energy 2|p|²/m is under 0.01 eV. The first transition at that point whose mean Kane energy is 1 eV or more lies 0.63 eV higher.", "Direct absorption that is under 1 per μm, but can still matter in a thick piece, begins at the least direct gap of 1.98 eV.", "Some polarisation reaches 1 per μm at 2.21 eV, and at 2.58 eV all of them do, a spread of 0.38 eV. The first polarisation lies along b and the last nearly perpendicular to the ab plane, 90° apart. In between, the strongest absorption falls back to 1.4 per μm, at 2.38 eV.", "Up to 9 eV, the mean ε₂, smoothed by 0.1 eV, has a peak of 12 at 5.5 eV.", "Light of 589 nm lies above the direct gap, so the index there is the real part of a complex one, which we haven't tested and which can change fast with the wavelength. The mean index rises by 0.2996 from 656 to 486 nm, for an Abbe number of 6.7, which doesn't count, since the crystal absorbs at or near those wavelengths.", "Sunlight (AM1.5G) offers 16.2 mA/cm² above the band gap of 1.93 eV, of which a film 500 nm thick on a mirror, with no reflection at its front, absorbs 9.0 by direct transitions. With only the radiative loss of a perfect absorber with that gap, a film's efficiency would be 13.3%.", "The remaining notes are on the crystal's structure and ground state.", "Another structure of this formula, one from Alexandria in space group P2_1/c, lies 66 meV per atom below the crystal."]}, "run_times": {"this_property": ["HSE06 single point with band energies (10 atoms, 36 k-points, bands at 4 k-points): 20 s on 16 vCPUs (AMD EPYC).", "r²SCAN+rVV10 single point with independent-particle optics (10 atoms, 75 k-points, 144 bands, k·p interpolation between the k-points): 96 s on 4 vCPUs (AMD EPYC).", "r²SCAN+rVV10 single point with independent-particle optics (10 atoms, 75 k-points, 1 k-point for the optics, 43 empty bands): 36 s on 4 vCPUs (AMD EPYC).", "Together these used 14 vCPU-minutes."]}}